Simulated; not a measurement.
{"formula": "CH3NH3C4H5O6", "space_group": "P1", "property": "electric field gradients and quadrupole couplings", "method": {"name": "r²SCAN+rVV10", "program": "dft", "known_error": "In our tests on 74 crystals, 83 quadrupole couplings of various elements lay typically 10% from the measured ones, and within 25% four times in five, though small ones can be far off."}, "notes": ["The gradients are for atoms at rest. Vzz is the tensor's principal value of largest size. A coupling is the size of eQVzz/h, for the isotope's tabulated quadrupole moment Q (Stone, IAEA, INDC(NDS)-0833, 2021). A site's number counts its element's sites in the structure's order.", "Our tests had no ²H, and no ¹⁴N in a molecule. Where water or a CH₃, NH₃ or NH₄ group turns, a measured coupling is an average, and can be far smaller.", "The remaining notes are on the crystal's structure and ground state.", "The gap in r²SCAN+rVV10 is typically 20 to 30% too narrow, by our tests."], "caution": "Some of these results are doubtful; see the notes after them.", "structure": {"cell": {"a": 5.053, "b": 5.236, "c": 7.504, "alpha": 77.91, "beta": 82.51, "gamma": 77.64}, "sites": [["C", "1a", 0, 0, 0], ["C", "1a", 0.0387, 0.2408, 0.2441], ["C", "1a", 0.0949, 0.9665, 0.1882], ["C", "1a", 0.1296, 0.2009, 0.436], ["C", "1a", 0.4743, 0.549, 0.7515], ["H", "1a", 0.0512, 0.1708, 0.7405], ["H", "1a", 0.1684, 0.3622, 0.1509], ["H", "1a", 0.3159, 0.8908, 0.18], ["H", "1a", 0.2869, 0.6543, 0.8129], ["H", "1a", 0.4325, 0.4664, 0.6391], ["H", "1a", 0.5684, 0.3884, 0.8543], ["H", "1a", 0.5597, 0.9082, 0.5982], ["H", "1a", 0.6446, 0.2713, 0.3131], ["H", "1a", 0.7298, 0.7995, 0.7857], ["H", "1a", 0.8211, 0.6564, 0.6002], ["H", "1a", 0.8466, 0.7146, 0.2527], ["O", "1a", 0.1262, 0.1495, 0.8712], ["O", "1a", 0.3808, 0.1458, 0.4502], ["O", "1a", 0.7673, 0.3709, 0.2267], ["O", "1a", 0.8193, 0.8881, 0.9789], ["O", "1a", 0.9576, 0.7914, 0.3171], ["O", "1a", 0.9479, 0.2171, 0.5683], ["N", "1a", 0.6599, 0.7385, 0.6809]], "relaxed_in": "r²SCAN+rVV10", "starting_structure": "a measured one from the Crystallography Open Database"}, "values": {"sites": {"C1": {"Vzz_1e21_V_per_m2": 4.02, "asymmetry": 0.68}, "C2": {"Vzz_1e21_V_per_m2": 2.97, "asymmetry": 0.36}, "C3": {"Vzz_1e21_V_per_m2": 3.07, "asymmetry": 0.34}, "C4": {"Vzz_1e21_V_per_m2": 4.14, "asymmetry": 0.4}, "C5": {"Vzz_1e21_V_per_m2": 3.81, "asymmetry": 0.09}, "H1": {"Vzz_1e21_V_per_m2": 1.05, "asymmetry": 0.2, "isotope": "2H", "quadrupole_coupling_size_MHz": 0.073, "highest_NQR_line_MHz": 0.058}, "H2": {"Vzz_1e21_V_per_m2": 2.66, "asymmetry": 0.06, "isotope": "2H", "quadrupole_coupling_size_MHz": 0.184, "highest_NQR_line_MHz": 0.141}, "H3": {"Vzz_1e21_V_per_m2": 2.53, "asymmetry": 0.05, "isotope": "2H", "quadrupole_coupling_size_MHz": 0.175, "highest_NQR_line_MHz": 0.133}, "H4": {"Vzz_1e21_V_per_m2": 2.84, "asymmetry": 0.07, "isotope": "2H", "quadrupole_coupling_size_MHz": 0.196, "highest_NQR_line_MHz": 0.15}, "H5": {"Vzz_1e21_V_per_m2": 2.71, "asymmetry": 0.09, "isotope": "2H", "quadrupole_coupling_size_MHz": 0.188, "highest_NQR_line_MHz": 0.145}, "H6": {"Vzz_1e21_V_per_m2": 2.79, "asymmetry": 0.08, "isotope": "2H", "quadrupole_coupling_size_MHz": 0.193, "highest_NQR_line_MHz": 0.148}, "H7": {"Vzz_1e21_V_per_m2": 2.31, "asymmetry": 0.04, "isotope": "2H", "quadrupole_coupling_size_MHz": 0.16, "highest_NQR_line_MHz": 0.121}, "H8": {"Vzz_1e21_V_per_m2": 3.26, "asymmetry": 0.16, "isotope": "2H", "quadrupole_coupling_size_MHz": 0.225, "highest_NQR_line_MHz": 0.178}, "H9": {"Vzz_1e21_V_per_m2": 2.56, "asymmetry": 0.04, "isotope": "2H", "quadrupole_coupling_size_MHz": 0.177, "highest_NQR_line_MHz": 0.134}, "H10": {"Vzz_1e21_V_per_m2": 3.18, "asymmetry": 0.04, "isotope": "2H", "quadrupole_coupling_size_MHz": 0.22, "highest_NQR_line_MHz": 0.167}, "H11": {"Vzz_1e21_V_per_m2": 3.51, "asymmetry": 0.14, "isotope": "2H", "quadrupole_coupling_size_MHz": 0.243, "highest_NQR_line_MHz": 0.191}, "O1": {"Vzz_1e21_V_per_m2": 11.7, "asymmetry": 0.13, "isotope": "17O", "quadrupole_coupling_size_MHz": 7.25, "highest_NQR_line_MHz": 2.17}, "O2": {"Vzz_1e21_V_per_m2": -12.7, "asymmetry": 0.57, "isotope": "17O", "quadrupole_coupling_size_MHz": 7.85, "highest_NQR_line_MHz": 2.23}, "O3": {"Vzz_1e21_V_per_m2": 16.0, "asymmetry": 0.95, "isotope": "17O", "quadrupole_coupling_size_MHz": 9.93, "highest_NQR_line_MHz": 2.65}, "O4": {"Vzz_1e21_V_per_m2": -13.6, "asymmetry": 0.2, "isotope": "17O", "quadrupole_coupling_size_MHz": 8.45, "highest_NQR_line_MHz": 2.51}, "O5": {"Vzz_1e21_V_per_m2": -16.8, "asymmetry": 0.97, "isotope": "17O", "quadrupole_coupling_size_MHz": 10.4, "highest_NQR_line_MHz": 2.75}, "O6": {"Vzz_1e21_V_per_m2": -10.9, "asymmetry": 0.77, "isotope": "17O", "quadrupole_coupling_size_MHz": 6.74, "highest_NQR_line_MHz": 1.85}, "N": {"Vzz_1e21_V_per_m2": 2.53, "asymmetry": 0.67, "Vzz_axis": "towards a neighbouring C", "isotope": "14N", "quadrupole_coupling_size_MHz": 1.25, "highest_NQR_line_MHz": 1.15}}}, "ground_state": {"method": "r²SCAN+rVV10", "program": "dft", "energy_above_hull_meV_per_atom": 142, "magnetic_order": "none"}, "notes_on_the_results": {"notes": ["By Löwdin's projections, N's p orbital along the axis of Vzz holds 1.27 electrons, and the two across it 1.41 each on average. These counts move charge from anions to cations, so they compare only between sites with like neighbours, and to about 0.03 electron. In our tests an imbalance of under 0.2 electron followed the gradient poorly.", "Where the asymmetry is near 1, Vzz's sign and axis say little."]}, "run_times": {"this_property": ["r²SCAN+rVV10 single point with electric field gradients (23 atoms, 224 k-points): 12 s on 16 vCPUs (AMD EPYC).", "r²SCAN+rVV10 single point (23 atoms, 224 k-points): 15 s on 16 vCPUs (AMD EPYC).", "Together these used 7.2 vCPU-minutes."]}}